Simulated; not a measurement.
{"formula": "TlSbO3", "space_group": "R-3", "property": "phonon spectrum", "method": {"name": "harmonic phonons by finite displacements in r²SCAN+rVV10", "program": "The DFT code for the forces and phonopy 4.13 for the interpolation, with our own scripts for the force constants and sums", "known_error": "In our tests of r²SCAN on insulators without moments, the highest optical frequency at Γ, without any longitudinal shift, was typically 1.3% from the measured one (91 crystals) and the entropy at 298 K 1.2% (62), with nine in ten within about 6 and 4%, but one soft polar mode was 30% too low."}, "notes": ["The force constants are from frozen waves at 4 distinct wavevectors, on a superlattice that is at least 10 Å across.", "The LO–TO splitting is from Born charges and ε∞ found by perturbation theory with r²SCAN.", "The optical frequencies at Γ are without the shift of the longitudinal modes.", "The sums over the modes are given whether or not the crystal survives to each temperature, and leave out anharmonicity and thermal expansion.", "An instability between the calculated wavevectors could be missed, as could a weak one to a uniform strain.", "The Debye temperature is that of a Debye spectrum with the same mean frequency, and can lie far from the usual one, which rests on the sound waves.", "The dispersion's lines are in the reciprocal axes of the conventional cell, and run from Γ up to the wave that doubles the primitive cell. A point with * is interpolated, which is least sure for the lowest branches, and can make a real mode imaginary. At ζ = 0 the longitudinal modes have their shift for that direction.", "Wavevectors q are in the reciprocal axes of the conventional cell.", "The vibrations are calculated without spin–orbit coupling, which can shift them with such heavy atoms.", "The remaining notes are on the crystal's structure and ground state.", "The gap in r²SCAN+rVV10 is typically 20 to 30% too narrow, by our tests."], "caution": "Some of these results are doubtful; see the notes after them.", "structure": {"cell": {"a": 5.322, "c": 21.064}, "sites": [["Tl", "6c", 0, 0, 0.1248], ["Sb", "6c", 0, 0, 0.3335], ["O", "18f", -0.0001, 0.381, 0.0526]], "relaxed_in": "r²SCAN+rVV10", "starting_structure": "a calculated one from the Materials Project"}, "values": {"has_imaginary_modes": false, "highest_frequency_cm-1": 666, "optical_frequencies_at_gamma_cm-1": [61, 61, 73, 73, 82, 89, 148, 195, 195, 258, 269, 299, 299, 310, 310, 496, 496, 500, 500, 544, 544, 562, 602, 646, 646, 648, 658], "highest_longitudinal_frequency_at_gamma_cm-1": 663, "frequencies_at_zone_boundary_cm-1": {"q = (0, 0, 3/2)": [28, 28, 29, 48, 48, 79, 79, 87, 113, 148, 194, 194, 252, 275, 299, 299, 310, 310, 497, 497, 500, 500, 544, 544, 602, 645, 645, 648, 657, 664], "q = (1/2, 0, 1/2)": [35, 42, 54, 62, 64, 69, 71, 112, 113, 196, 197, 208, 233, 243, 259, 270, 333, 353, 497, 513, 521, 530, 532, 565, 580, 616, 642, 648, 657, 666], "q = (0, 1/2, 1)": [42, 48, 49, 59, 64, 66, 72, 113, 114, 193, 197, 206, 236, 241, 261, 272, 334, 353, 498, 512, 525, 530, 533, 566, 584, 616, 634, 650, 656, 662]}, "dispersion_cm-1": {"(ζ, 0, 0)": {"ζ = 0": [0, 0, 0, 61, 61, 73, 82, 85, 89, 148, 195, 195, 258, 269, 299, 310, 310, 330, 496, 500, 500, 521, 544, 562, 602, 639, 646, 646, 648, 658], "ζ = 3/4*": [18, 39, 56, 56, 63, 71, 76, 95, 128, 141, 195, 200, 252, 260, 281, 287, 323, 339, 497, 504, 514, 519, 541, 576, 596, 603, 641, 650, 656, 662], "ζ = 3/2": [42, 48, 49, 59, 64, 66, 72, 113, 114, 193, 197, 206, 236, 241, 261, 272, 334, 353, 498, 512, 525, 530, 533, 566, 584, 616, 634, 650, 656, 662]}, "(ζ, ζ, 0)": {"ζ = 0": [0, 0, 0, 61, 61, 73, 82, 85, 89, 148, 195, 195, 258, 269, 299, 310, 310, 330, 496, 500, 500, 521, 544, 562, 602, 639, 646, 646, 648, 658], "ζ = 1/3*": [39, 48, 49, 60, 69, 72, 105, 106, 119, 188, 195, 196, 230, 230, 284, 292, 292, 367, 482, 518, 524, 539, 544, 567, 568, 627, 630, 649, 659, 661], "ζ = 1/2": [42, 48, 49, 59, 64, 66, 72, 113, 114, 193, 197, 206, 236, 241, 261, 272, 334, 353, 498, 512, 525, 530, 533, 566, 584, 616, 634, 650, 656, 662]}, "(0, 0, ζ)": {"ζ = 0": [0, 0, 0, 61, 61, 73, 73, 82, 118, 148, 195, 195, 260, 269, 299, 299, 310, 310, 496, 496, 500, 500, 544, 544, 602, 646, 646, 648, 657, 663], "ζ = 3/4*": [18, 18, 20, 55, 55, 77, 77, 84, 116, 148, 194, 194, 255, 273, 299, 299, 310, 310, 496, 496, 500, 500, 544, 544, 602, 646, 646, 648, 657, 663], "ζ = 3/2": [28, 28, 29, 48, 48, 79, 79, 87, 113, 148, 194, 194, 252, 275, 299, 299, 310, 310, 497, 497, 500, 500, 544, 544, 602, 645, 645, 648, 657, 664]}}, "density_of_states": {"bin_width_cm-1": 40, "percent_of_modes": [4, 18, 6, 4, 6, 5, 8, 6, 4, 1, 0, 0, 9, 9, 5, 5, 12]}, "mean_frequency_cm-1": 329, "mean_frequency_by_element_cm-1": {"Tl": 60, "Sb": 234, "O": 450}, "debye_temperature_of_the_mean_frequency_K": 631, "widest_gap_cm-1": 115, "branch_groups": [{"branches": 12, "range_cm-1": [0, 211], "kinetic_energy_percent": {"Tl": 50, "Sb": 27, "O": 23}}, {"branches": 6, "range_cm-1": [227, 367], "kinetic_energy_percent": {"O": 68, "Sb": 32}}, {"branches": 12, "range_cm-1": [482, 666], "kinetic_energy_percent": {"O": 93}}], "zero_point_energy_meV_per_atom": 61.2, "vibrational_free_energy_meV_per_atom": {"50 K": 60, "100 K": 57, "200 K": 42, "298 K": 19, "600 K": -87, "1000 K": -282}, "vibrational_entropy_J_per_K_mol_atoms": {"50 K": 4.4, "100 K": 9.7, "200 K": 18.5, "298 K": 25.6, "600 K": 40.7, "1000 K": 52.9}, "isochoric_heat_capacity_J_per_K_mol_atoms": {"50 K": 5.9, "100 K": 9.9, "200 K": 15.8, "298 K": 19.4, "600 K": 23.2, "1000 K": 24.3}, "isochoric_specific_heat_at_298_K_J_per_g_K": 0.259, "mean_on_site_force_constant_N_per_m": {"Tl": 53, "Sb": 577, "O": 222}, "rms_displacement_along_one_axis_at_298_K_Å": {"Tl": 0.129, "Sb": 0.094, "O": 0.112}, "rms_displacement_along_one_axis_at_0_K_Å": {"Tl": 0.04, "Sb": 0.033, "O": 0.058}, "rms_displacement_by_axis_at_298_K_Å": {"Tl": {"c": 0.132, "perpendicular to c": 0.128}, "Sb": {"c": 0.131, "perpendicular to c": 0.068}, "O": {"c": 0.141, "perpendicular to c": 0.094}}}, "ground_state": {"method": "r²SCAN+rVV10", "program": "dft", "energy_above_hull_meV_per_atom": 0, "magnetic_order": "none"}, "notes_on_the_results": {"notes": ["The zone's boundary is listed only where a wave doubles the cell. The softest mode there has 43% of its kinetic energy on Tl, 41% on Sb and 16% on O, and moves the atoms mostly perpendicular to c.", "The displacements are rough, since they rest on long waves that slide layers, chains or molecules past one another."]}, "run_times": {"this_property": ["r²SCAN+rVV10 single point (10 atoms, 128 k-points): 14 s on 4 vCPUs (AMD EPYC).", "r²SCAN+rVV10 single point, 47 runs: from 4 s (10 atoms, 128 k-points) to 22 s (20 atoms, 64 k-points) on 16 vCPUs, summing to 9.8 min.", "r²SCAN DFPT permittivity and Born charges with their ground state (10 atoms, 81 k-points, further k-points of its own for the field's response): 16 s on 4 vCPUs (Intel Xeon 6975P-C).", "phonopy, phonon spectrum and thermal properties from given force constants (10 atoms): 3 s on 4 vCPUs (AMD EPYC).", "phonopy, phonon density of states from given force constants (10 atoms): 2 s on 4 vCPUs (AMD EPYC).", "phonopy, phonon dispersion from given force constants (10 atoms): 2 s on 4 vCPUs (AMD EPYC).", "Together these used 2.6 vCPU-hours."]}}